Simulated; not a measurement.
{"formula": "TbAl2Ge2", "space_group": "P-3m1", "property": "relaxed structure and formation energy", "method": {"name": "r²SCAN", "program": "our DFT code", "known_error": "On compounds of trivalent lanthanides with 4f in the core in our tests, it missed measured volumes by 1.5% and five formation enthalpies by 0.1 eV per atom on average. Its competing phases and elements may have used one too. Put on one zero, their energies agreed within 0.13 meV per atom in nine of ten, but about one magnetic run in fifty ended in another state."}, "notes": ["A learned potential took the relaxation's first steps, and DFT finished it. No distortion of lower symmetry was looked for, except any that an order of spins or orbitals brings, so the crystal may be unstable against one.", "The hull is built from a list of measured and predicted phases of these elements, in the same method. Most of those were relaxed by a learned potential and then loosely by DFT, which in a few left the potential's cell as it was.", "The states at the Fermi level are averaged over about 0.1 eV.", "Our list of phases has no other structure of this formula, so none was compared.", "Tb is calculated as trivalent, with its 4f electrons held in the core, so their moment and levels are left out. Its PAW file is pslibrary's, regenerated with an added f projector that was set by agreement with VASP."], "values": {"formation_energy_eV_per_atom": -0.495, "energy_above_hull_meV_per_atom": 0, "band_gap_eV": 0.0, "states_at_fermi_level_per_eV_per_atom": 0.29, "unenhanced_sommerfeld_coefficient_mJ_per_K2_per_mol_of_atoms": 0.68, "density_g_per_cm3": 5.74, "volume_Å3_per_atom": 20.73, "magnetic_order_without_4f_moments": "none", "dimensions_of_bonding": 3, "is_polar": false, "nearest_neighbours_Å": {"Al–Ge": 2.53, "Tb–Ge": 3.0}, "neighbours": {"Tb": "6 Ge at 3.00 Å and 6 Al at 3.41 Å", "Al": "4 Ge (3 at 2.53 and 1 at 2.55 Å), 3 Al at 3.10 Å and 3 Tb at 3.41 Å", "Ge": "4 Al (3 at 2.53 and 1 at 2.55 Å) and 3 Tb at 3.00 Å"}, "lowest_mixture_of_other_formulas": [{"formula": "Tb2Al2Ge3", "space_group": "C2/m", "share_of_atoms": 0.7, "formation_energy_eV_per_atom": -0.636, "structure_is_from": "Alexandria"}, {"formula": "Al", "share_of_atoms": 0.2}, {"formula": "Ge", "share_of_atoms": 0.1}], "energy_above_that_mixture_meV_per_atom": -50}, "measured": ["Measured at an unlisted temperature: a = 4.238 Å and c = 6.661 Å (Kranenberg et al., Solid State Sciences 4, 261, 2002; COD 1537022). The relaxed volume is the same. In the measured cell, the relaxed fractional coordinates put every atom within 0.02 Å of its measured place.", "Measured: volume 20.72 Å³/atom (diffraction)."], "structure": {"cell": {"a": 4.237, "c": 6.667}, "sites": [["Tb", "1a", 0, 0, 0], ["Al", "2d", "1/3", "2/3", 0.3569], ["Ge", "2d", "1/3", "2/3", 0.7397]], "relaxed_in": "r²SCAN", "before_relaxation": {"source": "a measured one from the Crystallography Open Database", "space_group": "P-3m1", "cell": {"a": 4.238, "c": 6.661}, "sites": [["Tb", "1a", 0, 0, 0], ["Al", "2d", "1/3", "2/3", 0.3562], ["Ge", "2d", "1/3", "2/3", 0.7415]]}}, "notes_on_the_results": {"notes": ["The formation energy is relative to hcp Tb (with weak ferromagnetic 5d moments in r²SCAN; another order or stacking of that metal may lie slightly lower), fcc Al and diamond Ge.", "The relaxed crystal is itself among the listed phases, one from the Materials Project, and the Materials Project or the COD lists a sample in its space group.", "Formation energies here have false steps from one lanthanide to the next. The energy above the hull mostly cancels these steps. These calculations overstate the lanthanides' contraction. In our r²SCAN tests against measured cells, insulators' volumes were typically 2% too large with Pr or Nd and 1 to 2% too small with Dy to Tm, against 0.5% too large with Y, La or Lu.", "No lower state came from starting with parallel or opposed spins."]}, "run_times": {"relaxation_and_ground_state": ["Our DFT code, r²SCAN single point, 8 runs: from 6 s (5 atoms, 450 k-points, light settings) to 11 s (10 atoms, 225 k-points, spin-polarised, light settings) on 4 vCPUs (AMD EPYC), summing to 67 s.", "Our DFT code, r²SCAN single point, 2 runs (10 atoms, 288 k-points, spin-polarised, light settings): 7 to 8 s each on 16 vCPUs (AMD EPYC).", "Our DFT code, r²SCAN relaxation (5 atoms, 450 k-points, 5 steps): 12 s on 4 vCPUs (AMD EPYC).", "Our DFT code, r²SCAN single point with band energies (5 atoms, 450 k-points, bands at 231 k-points): 13 s on 4 vCPUs (AMD EPYC).", "Together these used 10 vCPU-minutes."]}}